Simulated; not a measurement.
{"series": "Core levels of the products of the adsorption of SiH2 on Si(100)", "what_changes": "how the surface is ended", "about": "These values are gathered from the members' own records, and the series may have further members that aren't given here. A pair of members is compared in the methods that have both. The methods disagree on it if two put it in opposite orders, each by more than any stated margin, and it's otherwise too close to tell if one is within that margin. Signs are counted likewise. A percentage is null where the mean size is within the margin. Agreement between methods doesn't show that they're right.", "quantities": [{"quantity": "Si 2p3/2 binding energy from the clean face's vacuum level, in eV", "methods_and_checks": ["Plane-wave PAW DFT in VASP 6.6.1, as the difference of total energies with and without a core hole, corrected on a surface for the hole's periodic images. Each functional takes the same structure, which r²SCAN+rVV10 in our DFT code relaxed, mostly from a learned potential's proposal. Each element's binding energies are tied to one measured line, so the functionals' agreement on their size shows little, and it's their changes between members that test them. The runs have a frozen core, and on our test molecules r²SCAN's 2p shifts of Al, Si, P and S were on average 6 to 7% larger than all-electron PySCF's, by up to 0.6 eV, and some metals' were off by as large a share or more. A small shift whose initial- and final-state parts nearly cancel can be off by a larger one. A member with unlike atoms of an element gives the sort that its note names. Unless the quantity names an element, that atom can be of another element from one member to the next, as the one that binds comes first. Outside metals each face has its own zero, its vacuum level, so a change of binding energy between faces includes that of their potentials, and spectra wouldn't show it as it stands. Members can differ in their site and coverage, and their own records have the known errors."], "members": [{"member": "Si(100)-(2×1), with one Cl on each dimer atom", "note": "2p3/2 of Si in SiH2, bonded to 2 H, and to Cl and Si of the surface; its sort is unchecked against measurements", "r²SCAN": 106.17, "HSE06": 106.25, "PBEsol": 106.09}, {"member": "Si(100)-(2×1), with one H on each dimer atom", "note": "2p3/2 of Si in SiH2, bonded to 2 H, and to 2 Si of the surface; its sort is unchecked against measurements", "r²SCAN": 104.45, "HSE06": 104.47, "PBEsol": 104.49}, {"member": "Si(100)-(2×1), with one OH and one H on each dimer, and every OH on the same side of the row", "note": "2p3/2 of Si in SiH2, bonded to 2 H, and to O and Si of the surface; its sort is unchecked against measurements", "r²SCAN": 105.02, "HSE06": 105.08, "PBEsol": 104.97}], "agreement": {"margin": 0.1, "all methods": {"on_each_member's_sign": {"agree": 3, "disagree": 0}, "on_each_pair's_order": {"agree": 3, "disagree": 0}}, "HSE06 against r²SCAN": {"on_each_member's_sign": {"agree": 3, "disagree": 0}, "on_each_pair's_order": {"agree": 3, "disagree": 0}, "mean_difference": 0.0533, "mean_absolute_difference_as_percent_of_the_mean_size": 0.1, "mean_absolute_difference_in_changes_between_members_as_percent_of_their_mean_size": 3.5}, "PBEsol against r²SCAN": {"on_each_member's_sign": {"agree": 3, "disagree": 0}, "on_each_pair's_order": {"agree": 3, "disagree": 0}, "mean_difference": -0.03, "mean_absolute_difference_as_percent_of_the_mean_size": 0.1, "mean_absolute_difference_in_changes_between_members_as_percent_of_their_mean_size": 7.0}}}, {"quantity": "shift from free SiH2's Si bonded to 2 H, in eV", "methods_and_checks": ["Plane-wave PAW DFT in VASP 6.6.1, as the difference of total energies with and without a core hole, corrected on a surface for the hole's periodic images. Each functional takes the same structure, which r²SCAN+rVV10 in our DFT code relaxed, mostly from a learned potential's proposal. Each element's binding energies are tied to one measured line, so the functionals' agreement on their size shows little, and it's their changes between members that test them. The runs have a frozen core, and on our test molecules r²SCAN's 2p shifts of Al, Si, P and S were on average 6 to 7% larger than all-electron PySCF's, by up to 0.6 eV, and some metals' were off by as large a share or more. A small shift whose initial- and final-state parts nearly cancel can be off by a larger one. A member with unlike atoms of an element gives the sort that its note names. Unless the quantity names an element, that atom can be of another element from one member to the next, as the one that binds comes first. Outside metals each face has its own zero, its vacuum level, so a change of binding energy between faces includes that of their potentials, and spectra wouldn't show it as it stands. Members can differ in their site and coverage, and their own records have the known errors."], "members": [{"member": "Si(100)-(2×1), with one Cl on each dimer atom", "note": "2p3/2 of Si in SiH2, bonded to 2 H, and to Cl and Si of the surface; counted from free SiH2's Si bonded to 2 H; its sort is unchecked against measurements", "r²SCAN": -2.12, "HSE06": -2.06, "PBEsol": -2.33}, {"member": "Si(100)-(2×1), with one H on each dimer atom", "note": "2p3/2 of Si in SiH2, bonded to 2 H, and to 2 Si of the surface; counted from free SiH2's Si bonded to 2 H; its sort is unchecked against measurements", "r²SCAN": -3.84, "HSE06": -3.83, "PBEsol": -3.93}, {"member": "Si(100)-(2×1), with one OH and one H on each dimer, and every OH on the same side of the row", "note": "2p3/2 of Si in SiH2, bonded to 2 H, and to O and Si of the surface; counted from free SiH2's Si bonded to 2 H; its sort is unchecked against measurements", "r²SCAN": -3.27, "HSE06": -3.23, "PBEsol": -3.45}], "agreement": {"margin": 0.1, "all methods": {"on_each_member's_sign": {"agree": 3, "disagree": 0}, "on_each_pair's_order": {"agree": 3, "disagree": 0}}, "HSE06 against r²SCAN": {"on_each_member's_sign": {"agree": 3, "disagree": 0}, "on_each_pair's_order": {"agree": 3, "disagree": 0}, "mean_difference": 0.0367, "mean_absolute_difference_as_percent_of_the_mean_size": 1.2, "mean_absolute_difference_in_changes_between_members_as_percent_of_their_mean_size": 2.9}, "PBEsol against r²SCAN": {"on_each_member's_sign": {"agree": 3, "disagree": 0}, "on_each_pair's_order": {"agree": 3, "disagree": 0}, "mean_difference": -0.16, "mean_absolute_difference_as_percent_of_the_mean_size": 5.2, "mean_absolute_difference_in_changes_between_members_as_percent_of_their_mean_size": 7.0}}}, {"quantity": "shift from the substrate's own line, of a surface atom that the species has changed, in eV", "methods_and_checks": ["Plane-wave PAW DFT in VASP 6.6.1, as the difference of total energies with and without a core hole, corrected on a surface for the hole's periodic images. Each functional takes the same structure, which r²SCAN+rVV10 in our DFT code relaxed, mostly from a learned potential's proposal. Each element's binding energies are tied to one measured line, so the functionals' agreement on their size shows little, and it's their changes between members that test them. The runs have a frozen core, and on our test molecules r²SCAN's 2p shifts of Al, Si, P and S were on average 6 to 7% larger than all-electron PySCF's, by up to 0.6 eV, and some metals' were off by as large a share or more. A small shift whose initial- and final-state parts nearly cancel can be off by a larger one. A member with unlike atoms of an element gives the sort that its note names. Unless the quantity names an element, that atom can be of another element from one member to the next, as the one that binds comes first. Outside metals each face has its own zero, its vacuum level, so a change of binding energy between faces includes that of their potentials, and spectra wouldn't show it as it stands. Members can differ in their site and coverage, and their own records have the known errors."], "members": [{"member": "Si(100)-(2×1), with one Cl on each dimer atom", "note": "2p3/2 of surface Si bonded to 3 Si, and to Si of the species; its sort is unchecked against measurements", "r²SCAN": 0.01, "HSE06": 0.02, "PBEsol": 0.02}, {"member": "Si(100)-(2×1), with one H on each dimer atom", "note": "2p3/2 of surface Si bonded to H and 2 Si, and to Si of the species; its sort is unchecked against measurements", "r²SCAN": 0.28, "HSE06": 0.26, "PBEsol": 0.22}, {"member": "Si(100)-(2×1), with one OH and one H on each dimer, and every OH on the same side of the row", "note": "2p3/2 of surface Si bonded to 3 Si, and to Si of the species; its sort is unchecked against measurements", "r²SCAN": -0.01, "HSE06": 0.0, "PBEsol": 0.0}], "agreement": {"margin": 0.1, "all methods": {"on_each_member's_sign": {"agree": 1, "disagree": 0, "too_close_to_tell": 2}, "on_each_pair's_order": {"agree": 2, "disagree": 0, "too_close_to_tell": 1}}, "HSE06 against r²SCAN": {"on_each_member's_sign": {"agree": 1, "disagree": 0, "too_close_to_tell": 2}, "on_each_pair's_order": {"agree": 2, "disagree": 0, "too_close_to_tell": 1}, "mean_difference": 0.0, "mean_absolute_difference_as_percent_of_the_mean_size": 13.3, "mean_absolute_difference_in_changes_between_members_as_percent_of_their_mean_size": 10.3}, "PBEsol against r²SCAN": {"on_each_member's_sign": {"agree": 1, "disagree": 0, "too_close_to_tell": 2}, "on_each_pair's_order": {"agree": 2, "disagree": 0, "too_close_to_tell": 1}, "mean_difference": -0.0133, "mean_absolute_difference_as_percent_of_the_mean_size": 26.7, "mean_absolute_difference_in_changes_between_members_as_percent_of_their_mean_size": 24.1}}}]}